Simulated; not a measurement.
{"formula": "Ti3VAl2C2", "space_group": "P3m1", "property": "orbital make-up of the electronic states", "method": {"name": "r²SCAN, with Löwdin's projections of the states", "program": "our DFT code", "known_error": "In our tests on 61 crystals, our DFT code and VASP agreed within 0.05 eV on a centre and 1 point on a share nine times in ten, but another choice of orbitals often changes a share by 10 to 60% of itself, and typically moves a centre by 0.1 eV, or by 0.3 for an early metal's d and 0.7 for a metal's p."}, "notes": ["Our DFT code projects the states on free atoms' orbitals, made orthogonal by Löwdin's method, and our own script averages over energy, so counts and shares are approximate.", "A shell's centre is the mean energy of the middle 80% of its filled states, over all its element's atoms, and its marks are the means around their 10% and 90% points. Its count includes its share of the bonds, so a formally empty shell has one too.", "Energies are from the Fermi level, and states are counted down to −17 eV. A shell may have gaps between its marks, so its centre is a mean and needn't be a level. Weight in a distant band can pull a mark far out, and the centre too.", "Densities of states are of both spins, and are converged to about 5%, except beside narrow peaks and in dips. Those at the Fermi level are averaged over about 0.1 eV, so beside a steep edge they take in its tail.", "The rest of the states lies in shells that aren't named, such as most elements' outer s, or in no orbital, as between the atoms. Most metals' empty p shells aren't projected on, so their neighbours' counts and shares take in part of that weight."], "values": {"filled_shells": {"Ti 3d": {"electrons_per_atom": 2.8, "centre_eV": -2.27, "lower_mark_eV": -6.3, "upper_mark_eV": -0.4}, "V 3d": {"electrons_per_atom": 3.8, "centre_eV": -2.33, "lower_mark_eV": -5.8, "upper_mark_eV": -0.4}, "Al 3p": {"electrons_per_atom": 2.3, "centre_eV": -2.74, "lower_mark_eV": -6.5, "upper_mark_eV": -0.9}, "C 2p": {"electrons_per_atom": 3.3, "centre_eV": -3.7, "lower_mark_eV": -5.2, "upper_mark_eV": -2.3}}, "states_at_the_fermi_level_per_eV_per_atom": 0.43, "mean_states_per_eV_per_atom_in_ranges_from_the_fermi_level": {"−1.5 to 0 eV": 0.6, "−0.3 to 0 eV": 0.45, "0 to 0.3 eV": 0.32, "0 to 1.5 eV": 0.55}, "shares_at_the_fermi_level_percent": {"Ti 3d": 53, "V 3d": 32, "Al 3p": 7, "C 2p": 1, "the rest": 6}, "states_at_the_fermi_level_per_eV_per_atom_of_its_element": {"Ti 3d": 0.62, "V 3d": 1.12, "Al 3p": 0.11, "C 2p": 0.026}}, "structure": {"cell": {"a": 3.006, "c": 13.578}, "sites": [["Ti", "1a", 0, 0, 0], ["Ti", "1a", 0, 0, 0.3368], ["Ti", "1b", "1/3", "2/3", 0.5081], ["V", "1b", "1/3", "2/3", 0.8335], ["Al", "1a", 0, 0, 0.676], ["Al", "1b", "1/3", "2/3", 0.1683], ["C", "1c", "2/3", "1/3", 0.4219], ["C", "1c", "2/3", "1/3", 0.9127]], "relaxed_in": "r²SCAN", "starting_structure": "a calculated one from the Open Quantum Materials Database"}, "ground_state": {"method": "r²SCAN", "program": "our DFT code", "energy_above_hull_meV_per_atom": 17, "magnetic_order": "none"}, "notes_on_the_results": {"notes": ["Within 1.5 eV of the Fermi level the density of states, per eV and atom and averaged over about 0.1 eV, is highest (0.96) at −1.10 eV. It stays above half of that from −1.93 to −0.63 eV, which reaches beyond those 1.5 eV. Within 1.5 eV of the Fermi level it is lowest (0.30) at +0.15 eV."]}, "run_times": {"this_property": ["Our DFT code, r²SCAN single point with density of states (8 atoms, 588 k-points, 3,125-point k-mesh for the density of states): 17 s on 16 vCPUs (AMD EPYC)."]}}